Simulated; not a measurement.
{"formula": "Li4InSbO6", "space_group": "C2", "property": "Mössbauer parameters", "of": {"nucleus": "121Sb"}, "method": {"name": "r²SCAN", "program": "dft", "known_error": "In our tests its isomer shifts missed 16 measured ones by 0.5 mm/s on average, and its quadrupole couplings missed 83 measured ones of various elements, three of them Sb's, by 10% in the median."}, "notes": ["The parameters are for atoms at rest. Velocities are for the γ ray of 37.13 keV. The coupling is eQVzz, for the ground level's tabulated quadrupole moment Q of −543 mb (Stone, IAEA, INDC(NDS)-0833, 2021).", "The isomer shift is against InSb, from the density at the nucleus by a straight line that is fitted to the measured shifts of 16 sites. In our tests that line put InSb itself at +0.47 mm/s, and not at zero. How well it ranks similar crystals hasn't been tested.", "Spin–orbit coupling is left out, which can move the gradients at and beside In and Sb. In our tests it moved some heavy elements' by next to nothing, and Bi's in Bi₂Se₃ by over half.", "Where the asymmetry is near 1, the signs and Vzz's axis say little.", "The remaining notes are on the crystal's structure and ground state.", "The gap in r²SCAN is typically 20 to 30% too narrow, by our tests."], "structure": {"cell": {"a": 5.321, "b": 9.222, "c": 5.211, "beta": 109.87}, "sites": [["Li", "2a", 0, 0, 0], ["Li", "2a", 0, 0.3188, 0], ["Li", "2a", 0, 0.6411, 0], ["Li", "2b", 0, 0.155, 0.5], ["In", "2b", 0, 0.8214, 0.5], ["Sb", "2b", 0, 0.4877, 0.5], ["O", "4c", 0.2311, 0.4871, 0.2689], ["O", "4c", 0.2274, 0.6432, 0.7382], ["O", "4c", 0.2345, 0.3362, 0.7363]], "relaxed_in": "r²SCAN", "starting_structure": "a calculated one from the Open Quantum Materials Database"}, "values": {"sites": {"Sb": {"isomer_shift_mm_per_s": 7.76, "quadrupole_coupling_mm_per_s": 0.63, "Vzz_1e21_V_per_m2": -1.44, "asymmetry": 0.84, "Vzz_axis": "at 21° to its shortest bond (to O)"}}}, "ground_state": {"method": "r²SCAN", "program": "dft", "energy_above_hull_meV_per_atom": 0, "magnetic_order": "none"}, "notes_on_the_results": {"notes": ["By Löwdin's projections, Sb's valence shell holds 0.98 s and 1.85 p electrons, of which the p orbital along the axis of Vzz holds 0.61 electrons, and the two across it 0.62 each on average. These counts move charge from anions to cations, so they compare only between sites with like neighbours, and to about 0.03 electron. In our tests an imbalance of under 0.2 electron followed the gradient poorly. In a few test crystals an s electron was worth about −19 mm/s of shift, and a p electron +1."]}, "run_times": {"this_property": ["r²SCAN single point with electric field gradients (12 atoms, 288 k-points): 11 s on 4 vCPUs (AMD EPYC).", "r²SCAN single point (12 atoms, 288 k-points): 32 s on 4 vCPUs (Intel Xeon).", "Together these used 2.9 vCPU-minutes."]}}